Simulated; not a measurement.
{"material": "amorphous SiO₂/largely crystalline HfO₂ with an oxide layer of 50% Hg and 50% Mo", "family": "dipole layers between amorphous silica and largely crystalline hafnia", "design": {"dopant": "Mo", "codopant": "Hg", "share": 50}, "added_cations_1e14_per_cm2": {"Hg": 3.63, "Mo": 3.63}, "method": "Learned potentials made this structure. NEP89 quenched the two films, and PET-MAD relaxed them, and then, with every mass set to 25 u, melted the middle of the stack at 5000 K, held it at 3200 K for 4.5 ps, cooled it to 1400 K in 9 ps and then to 100 K, and relaxed it. r²SCAN at 500 eV (PAW, Γ point, dipole correction) then relaxed it for up to 12 steps, towards 0.12 eV/Å. Atoms tagged 0 stayed where the potentials put them, and those tagged 2 moved as one body. The undoped stacks' and crystalline oxides' values were calculated beforehand in the DFT code, with the same PAW files. A threshold shift is the vacuum step of a blank, which is the same stack with a layer of HfO₂, less this stack's.", "check_against_measurements": "This method missed its check: for six elements, differences between mean shifts were 0.32 V off, where 0.25 was allowed and predicting no change gives 0.44. That supports a large change's direction, and not its size. The other quantities are unchecked. No measured shift was compared for Hg. No measured shift was compared for Mo.", "limits": "There is no silicon channel, gate metal or fixed charge, and the layer was put at the interface by hand. The potentials have no explicit long-range electrostatics. PET-MAD's energies favour large dipoles more than r²SCAN's do, so it probably exaggerates differences between layers. The slab's free faces can set its gap. The melt's height is fixed by an assumed volume for each oxide, which the added thickness mostly repeats.", "note": "This is one small glass. Its step scatters from glass to glass by 0.6 to 1.2 V, depending on the layer, so only the mean of many is a prediction. A state's shares are as the DFT code divides it among the atoms, and another division would give other shares.", "zero_of_the_shifts": "The blank only adds HfO₂ to HfO₂, which should shift nothing, yet its vacuum step lies 0.26 ± 0.05 V from that of the stack with no layer, for an unknown cause. So the zero of these shifts is unsure by about that much, and those from the blank were mostly more negative than the measured ones.", "threshold_shift_of_all_cells_V": {"mean": -0.669, "standard_error": 0.073, "cells": 98, "mean_from_the_stack_with_no_layer": -0.416}, "r2SCAN": {"vacuum_step_hafnia_less_silica_eV": -1.646, "slab_gap_eV": 2.3, "highest_filled_state_shares": {"Si": 0.0, "O": 0.96, "Hf": 0.03, "Mo": 0.01, "Hg": 0.0}, "lowest_empty_state_shares": {"Si": 0.0, "O": 0.35, "Hf": 0.05, "Mo": 0.6, "Hg": 0.0}, "threshold_shift_V": -0.286, "largest_force_left_eV_per_angstrom": 0.355, "dopants": {"Hg": {"effective_coordination_number": 2.02, "oxygen_bond_angstrom": 2.01, "share_of_its_oxygens_on_Si": 0.62, "share_of_its_oxygens_on_Hf": 0.12}, "Mo": {"effective_coordination_number": 4.12, "oxygen_bond_angstrom": 1.802, "share_of_its_oxygens_on_Si": 0.06, "share_of_its_oxygens_on_Hf": 0.61}}, "Si_O_Si_bridges": 42, "oxygens_on_one_Si": 12, "O_O_bonds": 0}, "structure_from_the_learned_potentials": {"cell_angstrom": [10.5, 10.5, 30.0], "elements": "Si O O O O Si Si O O O Si O Si O O Si Si O Si Si O O O O O O O Si O O Si O O O O O O O Si O Si Si O O Si O Si O O O O Si O O O O Si O O O Si O O Si O O Si O O Si Si Si O Hf Hf O O O O O O O O Hf O Hf O O O O O Hf O Hf O Hf O O O O O Hf Hf O O Hf Hf O O O O O Hf Hf O O O O Hf Hf O O O O Hf Hf O O O O Hf Hf O O Hf Hf O Hf Hf O O O Hf O O Mo O Hg O Mo Mo O O O O O O O O O Mo Hg Hg O O O O Hg", "tags": "000001011011011100101010101100101100001101100101011011011110000110100100221222121111112221212121122121112212111222111122122112111222222112212211111111111111111111111111", "positions_angstrom": [[2.89, 8.423, 5.814], [7.888, 6.806, 6.162], [8.286, 2.009, 7.14], [9.665, 8.575, 5.666], [4.387, 8.602, 5.238], [7.894, 2.046, 13.432], [6.776, 9.222, 8.695], [4.218, 3.733, 9.642], [8.321, 6.296, 13.427], [8.072, 8.752, 7.831], [6.759, 2.814, 16.059], [9.147, 3.229, 9.788], [1.938, 3.24, 6.881], [7.204, 10.459, 9.676], [7.352, 0.954, 12.297], [9.215, 4.864, 9.775], [1.843, 8.073, 8.355], [3.144, 2.26, 6.401], [7.766, 7.845, 13.306], [1.388, 6.0, 6.356], [5.866, 2.002, 10.552], [4.971, 0.527, 5.648], [3.339, 4.666, 15.997], [1.742, 9.541, 5.456], [8.22, 5.355, 10.965], [8.966, 5.626, 8.35], [0.276, 5.202, 10.0], [7.717, 5.064, 12.514], [0.643, 9.047, 7.814], [0.4, 2.81, 6.576], [10.299, 2.088, 10.071], [2.182, 4.626, 6.118], [4.125, 7.462, 11.303], [8.207, 3.545, 12.893], [7.006, 9.18, 5.403], [5.868, 2.868, 6.093], [1.496, 6.551, 7.887], [10.315, 5.756, 6.058], [1.683, 8.334, 13.693], [6.138, 8.097, 9.688], [8.16, 8.385, 6.237], [6.453, 0.577, 10.993], [6.125, 5.164, 12.773], [10.125, 0.452, 6.186], [8.85, 5.644, 6.727], [1.128, 2.88, 10.654], [0.329, 9.528, 6.276], [2.015, 8.037, 9.941], [4.987, 1.571, 8.152], [9.962, 0.937, 11.119], [1.723, 7.235, 12.447], [9.874, 1.693, 7.158], [1.309, 9.793, 13.106], [5.325, 9.952, 11.396], [2.157, 7.042, 5.378], [6.526, 7.83, 12.265], [5.49, 8.325, 11.162], [2.59, 5.421, 10.631], [8.903, 8.842, 12.739], [5.635, 9.435, 7.568], [4.702, 1.822, 6.56], [6.578, 3.609, 8.454], [3.113, 8.473, 7.431], [2.566, 7.012, 11.087], [9.249, 1.34, 13.946], [1.97, 3.516, 8.466], [1.613, 4.264, 9.899], [10.328, 1.296, 8.642], [8.047, 4.34, 6.262], [5.391, 2.744, 9.188], [7.188, 3.207, 6.984], [5.518, 9.542, 5.955], [3.541, 2.072, 22.934], [0.04, 0.602, 24.327], [8.713, 7.54, 19.298], [7.036, 2.071, 22.938], [5.285, 4.559, 24.704], [5.291, 7.0, 24.755], [4.163, 8.828, 16.898], [5.292, 9.808, 24.7], [8.731, 0.677, 20.866], [6.763, 2.032, 14.608], [0.396, 3.949, 19.023], [10.386, 10.181, 20.585], [1.769, 8.747, 20.978], [10.445, 4.954, 20.637], [0.037, 4.6, 22.747], [0.035, 7.323, 22.942], [0.045, 9.851, 22.743], [8.517, 5.941, 20.503], [1.793, 9.806, 24.698], [2.014, 7.292, 19.484], [3.538, 4.6, 22.748], [3.497, 4.604, 20.676], [0.038, 2.074, 22.941], [7.138, 4.488, 20.618], [10.018, 9.187, 18.832], [3.538, 7.321, 22.944], [8.786, 4.559, 24.702], [8.796, 8.663, 21.07], [7.043, 7.319, 22.936], [9.998, 10.454, 12.771], [7.078, 10.105, 20.661], [1.865, 3.343, 21.082], [1.792, 1.747, 24.75], [3.541, 0.601, 24.325], [0.182, 8.454, 16.723], [8.784, 7.004, 24.762], [6.814, 8.558, 19.302], [5.62, 2.208, 17.006], [3.782, 8.517, 19.354], [3.544, 9.846, 22.743], [7.039, 5.853, 24.331], [8.787, 3.189, 23.229], [1.903, 5.849, 20.904], [5.402, 6.115, 21.131], [9.036, 7.293, 17.233], [9.321, 10.227, 16.457], [7.037, 0.604, 24.33], [8.788, 8.439, 23.226], [1.751, 0.698, 20.318], [1.786, 4.556, 24.703], [8.792, 9.812, 24.695], [5.306, 8.711, 21.171], [5.27, 2.26, 19.0], [1.788, 8.437, 23.226], [7.186, 8.352, 14.743], [6.886, 3.356, 19.043], [7.449, 0.441, 18.537], [5.286, 1.752, 24.757], [5.287, 3.191, 23.229], [5.291, 8.437, 23.228], [1.782, 6.998, 24.756], [7.039, 9.849, 22.746], [0.034, 5.852, 24.332], [3.522, 10.086, 20.56], [3.699, 0.612, 18.452], [1.789, 3.189, 23.227], [3.535, 5.851, 24.334], [0.061, 6.737, 19.588], [8.786, 1.752, 24.756], [7.04, 4.597, 22.748], [1.61, 2.427, 19.116], [8.832, 3.551, 21.143], [3.526, 3.277, 19.089], [3.368, 10.324, 16.792], [8.278, 2.354, 16.707], [8.015, 5.785, 16.397], [3.173, 8.293, 14.376], [1.877, 3.547, 15.736], [5.323, 7.232, 19.749], [6.515, 6.238, 18.844], [4.144, 0.497, 15.304], [0.424, 4.453, 15.762], [5.332, 0.722, 20.421], [1.606, 7.45, 17.545], [5.254, 3.466, 21.06], [3.806, 6.12, 19.195], [2.007, 2.777, 14.223], [10.245, 1.319, 18.728], [8.879, 0.931, 17.647], [5.73, 9.744, 14.803], [3.323, 6.506, 15.285], [6.792, 4.382, 15.759], [0.553, 7.985, 14.824], [1.626, 10.025, 16.624], [1.904, 2.272, 17.086], [5.0, 4.582, 11.281]]}, "structure_after_r2SCAN": {"cell_angstrom": [10.5, 10.5, 30.0], "elements": "Si O O O O Si Si O O O Si O Si O O Si Si O Si Si O O O O O O O Si O O Si O O O O O O O Si O Si Si O O Si O Si O O O O Si O O O O Si O O O Si O O Si O O Si O O Si Si Si O Hf Hf O O O O O O O O Hf O Hf O O O O O Hf O Hf O Hf O O O O O Hf Hf O O Hf Hf O O O O O Hf Hf O O O O Hf Hf O O O O Hf Hf O O O O Hf Hf O O Hf Hf O Hf Hf O O O Hf O O Mo O Hg O Mo Mo O O O O O O O O O Mo Hg Hg O O O O Hg", "tags": "000001011011011100101010101100101100001101100101011011011110000110100100221222121111112221212121122121112212111222111122122112111222222112212211111111111111111111111111", "positions_angstrom": [[2.89, 8.423, 5.814], [7.888, 6.806, 6.162], [8.286, 2.009, 7.14], [9.665, 8.575, 5.666], [4.387, 8.602, 5.238], [8.164, 1.944, 13.396], [6.776, 9.222, 8.695], [4.261, 3.679, 9.729], [8.485, 6.189, 13.434], [8.072, 8.752, 7.831], [7.274, 2.571, 16.142], [9.191, 3.213, 9.803], [1.938, 3.24, 6.881], [7.243, 10.449, 9.658], [7.519, 0.926, 12.261], [9.249, 4.851, 9.764], [1.843, 8.073, 8.355], [3.144, 2.26, 6.401], [7.944, 7.739, 13.275], [1.388, 6.0, 6.356], [5.916, 1.946, 10.564], [4.971, 0.527, 5.648], [3.777, 4.801, 16.298], [1.742, 9.541, 5.456], [8.263, 5.314, 10.971], [8.966, 5.626, 8.35], [0.309, 5.198, 9.99], [7.86, 4.962, 12.531], [0.643, 9.047, 7.814], [0.4, 2.81, 6.576], [10.349, 2.071, 10.072], [2.182, 4.626, 6.118], [4.256, 7.404, 11.282], [8.427, 3.463, 12.881], [7.006, 9.18, 5.403], [5.868, 2.868, 6.093], [1.496, 6.551, 7.887], [10.315, 5.756, 6.058], [2.029, 8.27, 13.674], [6.194, 8.079, 9.679], [8.16, 8.385, 6.237], [6.556, 0.544, 11.011], [6.276, 5.013, 12.852], [10.125, 0.452, 6.186], [8.85, 5.644, 6.727], [1.166, 2.879, 10.659], [0.329, 9.528, 6.276], [2.099, 8.016, 9.935], [4.987, 1.571, 8.152], [10.097, 0.874, 11.102], [1.913, 7.184, 12.438], [9.874, 1.693, 7.158], [1.571, 9.719, 13.105], [5.49, 9.881, 11.48], [2.157, 7.042, 5.378], [6.715, 7.702, 12.208], [5.627, 8.258, 11.182], [2.648, 5.4, 10.589], [9.11, 8.721, 12.716], [5.635, 9.435, 7.568], [4.702, 1.822, 6.56], [6.578, 3.609, 8.454], [3.113, 8.473, 7.431], [2.694, 6.976, 11.048], [9.533, 1.212, 13.858], [1.97, 3.516, 8.466], [1.644, 4.262, 9.898], [10.328, 1.296, 8.642], [8.047, 4.34, 6.262], [5.427, 2.711, 9.21], [7.188, 3.207, 6.984], [5.518, 9.542, 5.955], [4.312, 1.692, 22.994], [0.811, 0.221, 24.387], [9.466, 7.255, 19.302], [7.807, 1.691, 22.999], [6.056, 4.178, 24.764], [6.062, 6.62, 24.815], [4.627, 8.988, 16.894], [6.063, 9.428, 24.76], [9.517, 0.334, 20.95], [7.14, 1.886, 14.658], [1.228, 3.619, 19.078], [11.131, 9.799, 20.7], [2.557, 8.384, 21.032], [11.189, 4.601, 20.647], [0.808, 4.219, 22.807], [0.806, 6.942, 23.002], [0.817, 9.47, 22.803], [9.128, 5.519, 20.237], [2.564, 9.425, 24.758], [2.716, 6.982, 19.504], [4.309, 4.22, 22.808], [4.28, 4.345, 20.732], [0.809, 1.694, 23.001], [7.89, 4.053, 20.711], [10.777, 8.886, 18.903], [4.31, 6.94, 23.004], [9.557, 4.179, 24.763], [9.578, 8.283, 21.147], [7.814, 6.938, 22.996], [10.246, 10.309, 12.702], [7.826, 9.802, 20.744], [2.676, 2.973, 21.144], [2.564, 1.367, 24.81], [4.312, 0.221, 24.385], [0.803, 8.289, 16.813], [9.556, 6.623, 24.822], [7.629, 8.294, 19.407], [6.182, 1.863, 17.091], [4.535, 8.266, 19.288], [4.316, 9.465, 22.804], [7.81, 5.472, 24.391], [9.558, 2.809, 23.289], [2.616, 5.499, 20.953], [6.262, 5.68, 20.932], [9.737, 7.003, 17.256], [9.811, 9.949, 16.587], [7.808, 0.223, 24.39], [9.559, 8.058, 23.287], [2.405, 0.359, 20.456], [2.557, 4.175, 24.763], [9.564, 9.432, 24.755], [6.034, 8.328, 21.208], [5.98, 1.93, 19.118], [2.559, 8.056, 23.287], [7.353, 8.262, 14.694], [7.527, 3.136, 19.031], [8.091, 0.335, 18.734], [6.057, 1.372, 24.817], [6.059, 2.811, 23.289], [6.062, 8.057, 23.288], [2.553, 6.617, 24.816], [7.81, 9.468, 22.806], [0.805, 5.471, 24.392], [4.246, 9.748, 20.601], [4.21, 0.482, 18.666], [2.56, 2.809, 23.287], [4.307, 5.47, 24.394], [0.786, 6.404, 19.657], [9.558, 1.371, 24.816], [7.811, 4.216, 22.808], [2.447, 2.075, 19.24], [9.616, 3.189, 21.204], [4.302, 3.054, 19.16], [3.805, 10.471, 16.824], [8.82, 2.114, 16.685], [8.647, 5.491, 16.462], [3.57, 8.226, 14.236], [2.544, 3.477, 15.918], [6.023, 6.981, 19.666], [6.958, 6.243, 18.41], [4.458, 0.532, 15.232], [0.943, 4.089, 16.034], [6.044, 0.356, 20.513], [2.286, 7.299, 17.576], [6.004, 3.045, 21.145], [4.444, 5.858, 19.269], [2.774, 2.964, 14.314], [10.932, 1.122, 18.605], [9.468, 0.758, 17.696], [5.975, 9.722, 14.695], [3.748, 6.541, 15.327], [7.29, 4.154, 15.922], [1.027, 7.868, 14.888], [2.121, 9.95, 16.689], [2.801, 2.038, 17.112], [5.109, 4.483, 11.364]]}, "run_times": ["melt and quench of 2 cells with the learned potential PET-MAD, 64 runs (168 atoms): 3,523 to 6,731 s each on 4 vCPUs (AMD EPYC, Intel Xeon).", "r²SCAN relaxation, 121 runs (168 atoms): 166 to 1,417 s each on 16 vCPUs (AMD EPYC, Intel Xeon).", "HSE06 single point, 3 runs (168 atoms): 482 to 1,076 s each on 16 vCPUs (AMD EPYC, Intel Xeon)."]}